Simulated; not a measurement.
{"formula": "OsSe2", "space_group": "Pa-3", "property": "relaxed structure and ground state", "method": {"name": "revPBE", "program": "dft", "in_general": "The crystal is relaxed with density functional theory in a plane-wave PAW code, using revPBE, a GGA functional, with spin. DFT starts from a learned potential's guess (PET-MAD or PET-OMat) where that lies near the starting structure, and from the starting structure too where the guess goes far. A few collinear magnetic orders are tried wherever a moment survives, and the relaxation keeps the starting symmetry unless such an order lowers it. All this is at 0 K, for perfectly ordered crystals, without zero-point energy, spin–orbit coupling, a Hubbard U or long-range dispersion forces."}, "structure": {"cell": {"a": 6.033}, "sites": [["Os", "4a", 0, 0, 0], ["Se", "8c", 0.3775, 0.3775, 0.3775]], "relaxed_in": "revPBE", "starting_structure": "a measured one from the Crystallography Open Database", "before_relaxation": {"space_group": "Pa-3", "cell": {"a": 5.946}, "sites": [["Os", "4a", 0, 0, 0], ["Se", "8c", 0.382, 0.382, 0.382]]}}, "values": {"volume_Å3_per_atom": 18.3, "density_g_per_cm3": 10.53, "formation_energy_eV_per_atom": -0.079, "band_gap_eV": 0.0, "magnetic_order": "none"}, "measured": ["Measured at an unlisted temperature: a = 5.946 Å (Stassen and Heyding, Canadian Journal of Chemistry, 1968; COD 9012407). The relaxed volume is 4.5% larger. In the measured cell, the relaxed fractional coordinates put every atom within 0.05 Å of its measured place. One Se atom's nearest Se in the measured crystal lies at 2.43 Å, and in the relaxed one those two lie 2.56 Å apart. Either the calculation or the measurement may be at fault, since published coordinates are often much less sure than the cell."], "notes_on_the_results": {"notes": ["Relaxed OsSe₂: space group Pa-3, 12 atoms in the primitive cell, 18.30 Å³ per atom, 10.53 g/cm³", "Neighbours: Os has 6 Se at 2.51 Å [OsSe₆ octahedron, angles 85 to 95°]. Se has 3 Os at 2.51 Å and 1 Se at 2.56 Å.", "Formation energy: −0.079 eV per atom, from hcp Os (space group P6_3/mmc) and trigonal Se (space group P3_121).", "Magnetism: no moments. No lower state came from starting with parallel spins.", "Band gap (revPBE): none, as the valence and conduction bands overlap, by at least 0.18 eV. The density of states at the Fermi level, averaged over about 0.1 eV, is 0.04 per eV per atom."]}, "run_times": {"this_calculation": ["revPBE single point, 5 runs (12 atoms): from 6 s (128 k-points, light settings) to 18 s (432 k-points) on 4 vCPUs (AMD EPYC), summing to 52 s.", "revPBE relaxation (12 atoms, 250 k-points, 5 steps): 15 s on 4 vCPUs (AMD EPYC).", "revPBE single point with band energies, 2 runs (12 atoms, 250 k-points): 7 s (bands at 9 k-points) and 18 s (bands at 69 k-points) on 4 vCPUs (AMD EPYC).", "revPBE single point with band energies (12 atoms, 250 k-points, bands at 196 k-points): 23 s on 16 vCPUs (Intel Xeon).", "Together these used 12 vCPU-minutes."]}}